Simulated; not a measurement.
{"film": "amorphous In–Ga–Zn oxide (In:Ga:Zn = 1:3:2)", "defect": "one H in an oxygen vacancy", "method": "Plane-wave PAW DFT in VASP 6.6.1, with the potentials In_d, Ga_d_GW, Zn, O and H, at 450 eV, in a periodic amorphous cell of about 72 metal atoms, made self-consistent at the one k-point (¼, ¼, ¼). Each run begins with a rough one in PBEsol, which in a charged cell gives a BRMIX warning, as it starts from neutral atoms. Every run is a single point at a structure that r²SCAN relaxed in our DFT code, in a cell that a learned potential had quenched. A defect's structure is a minimum from a search about one site. It needn't be the lowest there, nor its charge the stable one. The cell has one defect for about 100 O, and a uniform background cancels any charge. Its O are matched to the perfect film's by the least movement, which also names any vacant site, and a distance from the defect is from the nearest of that site and its H. r²SCAN and LAK are meta-GGAs, and HSE06 is a screened hybrid. A quadrupole coupling, as NMR sees it, is C_Q = eQV_zz/h, where V_zz is the largest principal value in size of the electric field gradient at the nucleus, with the atoms at rest and no spin. η is that tensor's asymmetry, from 0 to 1, and near 1 the sign of C_Q means little. Q is 2.85783 for ²H, −25.58 for ¹⁷O, 772 for ¹¹⁵In, 107 for ⁷¹Ga and 122 for ⁶⁷Zn, in mb (Pyykkö, Mol. Phys. 116, 1328, 2018), the last good to 8%. The cores are frozen, so their polarisation is left out. The atoms described are any H, any hydroxyl's O, the nearest metal to any H on metal and, where electrons are trapped, the nearby metal or pair of metals whose spheres gain most s electrons in r²SCAN. Beside an H, those must also match the metals that hold the electrons in our DFT code. If that leaves no O or no metal, the most changed one is added, which is that within 4 Å whose 1s level the defect moves most, up or down. In, Ga and Zn count as bonded to O within 2.65, 2.35 and 2.5 Å, and to H within 2.45, 2.2 and 2.25, and H to O within 1.3.", "film's_making": "The film is modelled by 8 cubic, periodic and stoichiometric cells of 168 atoms, with no surface and no hydrogen of their own. A learned potential cooled each from a melt, at 10 K/ps from 1,900 to 700 K, at no pressure. r²SCAN relaxed the cells to zero pressure, though a cube keeps a shear stress of about 1 GPa, and aged them: it put a vacancy (neutral, and +2) or a proton at each O, or a hydride beside each metal atom, relaxed, undid that and relaxed again, and kept any form that was over 0.04 eV lower with no O–O or metal–metal bond. A wider search can still find lower ones. A sputtered or ALD film isn't made so, and its structure may differ.", "known_errors": "Against PySCF's r²SCAN with all electrons in 11 small molecules, the gradients at In, Ga and Zn were on average 10 to 12% too small with the usual potentials, and 2 to 4% with semicore ones, which free the next s and p shells. With either they were about 4% too small at O, and 3% too large at H. In four cells of amorphous InGaZnO₄, semicore potentials raised In's by 10%, Ga's by 9% and Zn's by 4%. No value here is corrected for that. In five defects' cells with the usual potentials, a cutoff of 600 eV or four k-points moved an element's in r²SCAN by under 1% on average. No larger cell was tried, and no second code has repeated a film.", "lab_check": "Against seven measured couplings of Zn, Ga and O in crystalline oxides and hydroxides, r²SCAN's median miss was 20%, which misses our bar of 15%, LAK's 20% and HSE06's 18%. r²SCAN's were 20 to 26% too small at three Ga, 43% at the one Zn, and up to 17% too large at three O. With semicore potentials, which we tried afterwards, its median miss was 18%. We found none at In or H, or in a film.", "series": "Quadrupole couplings: single H atoms in oxygen vacancies in amorphous In–Ga–Zn oxide (In:Ga:Zn = 1:3:2)", "cell": {"name": "cell 7, site 155", "atoms_with_no_defect": "In12 Ga36 Zn24 O96", "side_Å": 12.93, "film's_density_g/cm³": 5.48}, "charge": "−1", "hydrogen_is": "H on metal", "metals_about_the_vacant_site_in_the_perfect_film": "Ga3Zn", "atoms_within_4_Å_of_the_defect_or_described_below,_by_their_numbers_in_this_cell,_xyz_in_Å": "the vacant site: -0.49 -0.39 0.24; H 167: 0.00 0.00 0.00; Ga 31: -0.75 1.37 -0.66; Zn 68: 1.81 0.11 -0.36; Ga 34: -1.87 -0.53 1.95; O 141: -2.19 0.93 0.81; Ga 12: -0.99 -2.70 -0.25; O 94: 0.98 1.66 -1.52; O 79: -2.20 -2.08 1.02; O 92: -0.21 -0.96 2.69; O 152: 0.80 -2.67 -0.46; O 119: 2.25 -1.19 1.23; Ga 40: 1.39 0.05 2.49; O 131: 2.16 1.39 1.28; O 163: -1.70 -2.09 -1.84; O 147: -1.93 1.06 -2.05; In 11: -3.60 0.01 -0.72; O 127: -0.81 3.19 -0.14; O 99: 0.44 1.46 3.28; Zn 71: 1.39 3.31 -0.51; O 117: 3.28 -0.08 -1.59; Ga 30: 1.80 -3.09 1.17; In 7: -1.65 -0.53 -3.41; O 150: 0.27 -3.88 1.99; Zn 67: -0.32 -2.75 3.45", "about_this_form": ["A wider search in r²SCAN has since found a lower form at this site and charge.", "In r²SCAN this form's highest filled level lies over the conduction edge or within 0.3 eV of it, so in a larger cell the band may take its electrons.", "Its H is bonded as at charge +1, and metals nearby trap the two further electrons. Except in Ga-rich films with no In, such forms nearly always lie over their site's form at +1 in HSE06, even with the Fermi level at the conduction edge.", "The film doesn't go back once this defect is undone, so its changes include a lasting rearrangement."], "nuclei": [{"nucleus": "²H of atom 167", "is": "an H on metal", "neighbours_(and_how_many_O_each_metal_has)": "Ga at 1.70 Å (4 O), Zn at 1.85 Å (4 O); nearest O at 2.45 and 2.52 Å", "C_Q_MHz": {"r²SCAN": 0.04, "LAK": 0.041, "HSE06": 0.041}, "η": {"r²SCAN": 0.8, "LAK": 0.81, "HSE06": 0.8}}, {"nucleus": "¹⁷O of atom 79", "is": "the most changed O within 4 Å", "neighbours_(and_how_many_O_each_metal_has)": "Ga at 1.84 Å (4 O), Ga at 1.86 Å (4 O), Zn at 1.99 Å (4 O)", "from_the_defect_Å": 2.53, "in_the_perfect_film": "Ga at 1.85 Å (5 O), Ga at 1.89 Å (5 O), Zn at 1.92 Å (4 O)", "moved_from_there_Å": 0.1, "in_the_perfect_film_in_r²SCAN": {"C_Q_MHz": 3.91, "η": 0.06}, "C_Q_MHz": {"r²SCAN": 5.32, "LAK": 5.07, "HSE06": 5.54}, "η": {"r²SCAN": 0.39, "LAK": 0.4, "HSE06": 0.4}}, {"nucleus": "⁷¹Ga of atom 31", "is": "the nearest metal to an H on metal", "neighbours": "O at 1.86, 1.89, 1.95 and 2.11 Å; H at 1.70 Å; nearest metal Zn at 2.87 Å", "from_the_defect_Å": 1.7, "in_the_perfect_film": "O at 1.84, 1.88, 1.90, 2.03 and 2.09 Å; nearest metal Zn at 2.81 Å", "moved_from_there_Å": 0.38, "in_the_perfect_film_in_r²SCAN": {"C_Q_MHz": 16.3, "η": 0.91}, "C_Q_MHz": {"r²SCAN": 8.9, "LAK": 9.1, "HSE06": 9.1}, "η": {"r²SCAN": 0.31, "LAK": 0.34, "HSE06": 0.29}}, {"nucleus": "¹¹⁵In of atom 11", "is": "a metal with a share of the trapped electrons", "neighbours": "O at 2.27, 2.31, 2.38 and 2.49 Å; nearest metal Ga at 2.88 Å", "from_the_defect_Å": 3.28, "in_the_perfect_film": "O at 2.02, 2.04, 2.05 and 2.08 Å; nearest metal Zn at 2.87 Å", "moved_from_there_Å": 1.98, "s_electrons_gained_in_r²SCAN": 0.28, "in_the_perfect_film_in_r²SCAN": {"C_Q_MHz": 106, "η": 0.62}, "C_Q_MHz": {"r²SCAN": 158, "LAK": 164, "HSE06": 167}, "η": {"r²SCAN": 0.8, "LAK": 0.95, "HSE06": 0.86}}], "other_atoms_within_4_Å": {"columns": "the atom (and its neighbours), its distance from the defect in Å, C_Q in MHz in the perfect film in r²SCAN, the same here in r²SCAN, LAK and HSE06, and η here in r²SCAN", "rows": ["Zn 68 (4 O and 1 H, was 5 O) 1.85 24.5 23.2 23.8 23.6 0.47", "Ga 34 (4 O, was 5 O) 2.20 5.5 15.2 15.2 15.8 0.38", "O 141 (InGa2Zn) 2.23 1.69 -2.83 -2.72 -2.99 0.62", "Ga 12 (4 O, was 5 O) 2.42 -18.2 -20.3 -20.3 -21.0 0.63", "O 94 (InGaZn2) 2.45 -1.83 1.42 1.30 1.51 0.87", "O 92 (Ga2Zn2) 2.54 2.43 4.42 4.25 4.53 0.27", "O 152 (Ga3, was Ga3Zn) 2.71 -1.90 -3.52 -3.35 3.60 0.98", "O 119 (InGa2Zn) 2.83 -2.10 1.49 1.43 1.65 0.25", "Ga 40 (5 O) 2.85 -20.4 15.3 15.3 15.7 0.90", "O 131 (InGa2Zn) 2.87 2.97 3.25 3.10 3.36 0.88", "O 163 (InGa2) 2.95 5.26 5.49 5.25 5.87 0.25", "O 147 (In2Ga, was InGa2) 3.01 5.00 -3.06 -2.91 -3.40 0.80", "O 127 (Ga2Zn, was Ga2Zn2) 3.30 -2.02 -3.82 -3.71 -3.95 0.61", "O 99 (InGaZn) 3.62 3.55 5.04 4.65 5.28 0.61", "Zn 71 (5 O, was 4 O) 3.62 43.2 -22.3 -22.8 -23.1 0.44", "O 117 (GaZn2) 3.64 5.26 5.36 4.89 5.56 0.31", "Ga 30 (5 O) 3.66 5.2 -10.1 -9.9 -10.3 0.43", "In 7 (6 O, was 5 O) 3.83 257 215 213 227 0.69", "O 150 (Ga2Zn) 3.97 5.44 5.11 4.83 5.27 0.83", "Zn 67 (4 O) 3.99 24.8 23.9 24.3 24.1 0.34"]}, "run_times": ["r²SCAN ground state, with core levels and field gradients, in VASP, 2 runs (168 atoms): 449 to 778 s each on 16 vCPUs (AMD EPYC, Intel Xeon).", "LAK ground state, with core levels and field gradients, in VASP (168 atoms): 839 s on 16 vCPUs (AMD EPYC).", "HSE06 ground state, with core levels and field gradients, in VASP (168 atoms): 3,639 s on 16 vCPUs (AMD EPYC)."]}